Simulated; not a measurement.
{"material": "amorphous B₀.₉Sc₀.₁O₁.₂₉N₀.₁₄ on 4H-SiC", "family": "amorphous insulators on GaN and silicon carbide", "design": {"channel": "4H-SiC", "host": "B", "guest": "Sc", "share": 0.1, "nitrogen": 0.1}, "what": "one cell of amorphous B₀.₉Sc₀.₁O₁.₂₉N₀.₁₄", "formula": "Sc5B49N8O69", "method": "Quenched from the melt with the learned potential PET-MAD, which also gave the vibrations, and relaxed with its cell in r²SCAN (our DFT code). The gap with vibrations is from one snapshot, so its difference from the gap at rest is noisy. A gap is at Γ. It passes over one filled level for every 20 anions, and up to as many empty ones that are spread over fewer than ten atoms. The optical permittivity is from r²SCAN in VASP.", "check_against_measurements": {"summary": "Barriers for holes were compared with 18 photoemission values from three groups, mostly of simple oxides on GaN. A change of insulator within one group's values was 0.63 eV off, against 1.03 eV for predicting no change, but among the metal oxides alone it was hardly better than predicting no change. Barriers for electrons failed the same check (1.6 eV off, no better than no change), and oxynitrides, the interface's own dipole and the other properties are unchecked.", "properties": {"barrier for holes": {"bar": "missed, with an error in a change of 0.63 eV, where 0.5 was allowed and predicting no change gives 1.03", "least_change_taken_as_resolved": "0.65 eV"}}, "failed": {"barrier for electrons": "an error in a change of 1.63 eV, against a bar of 0.50 and 1.60 for predicting no change"}}, "known_limit": "Against 12 measured cases on GaN and SiC, ten of this method's conduction edges were within about 0.8 eV, as often high as low. MgO's was about 3 eV too low, and that of an oxide of Al and Ti 1.5 eV too high. So a change in the barrier for electrons between insulators was no better than predicting none.", "caveats": ["By our own rule, a cell is partly crystallised if its cations' strongest Bragg peak is over half a perfect crystal's. Glassy ones have 0.15 to 0.4 of it, and some lie between.", "The hybrid's gaps of these glasses can miss those of real films by about 2 eV either way. Silica's is 9.9 eV against a measured 8.9 (Afanas'ev and Stesmans, 2000), and MgO's barriers on GaN are 2.3 eV for holes and 0.1 for electrons, against a measured 1.2 and 2.8 (Supardan and colleagues, 2019)."], "quench_ps": 14.7, "partly_crystallised": false, "density_g_cm3": 2.074, "optical_permittivity_zz": 2.377, "gap_ev": {"r2scan": 4.769, "hse06": 6.083, "dielectric_dependent_pbe0": 8.639, "dielectric_dependent_pbe0_with_vibrations": 8.563}, "cations": {"B": {"anions_around": 3.102, "median_bond_angstrom": 1.387}, "Sc": {"anions_around": 5.6, "median_bond_angstrom": 2.19}}, "largest_force_left_ev_angstrom": 0.028, "structure_from_learned_potential": {"lattice_angstrom": [[11.702, 0.0, 0.0], [0.0, 11.702, 0.0], [0.0, 0.0, 11.702]], "sites_fractional": [["O", 0.2996, 0.3093, 0.4217], ["O", 0.7728, 0.4543, 0.1244], ["B", 0.9979, 0.1482, 0.0879], ["O", 0.5035, 0.8117, 0.9246], ["O", 0.9506, 0.6889, 0.7349], ["B", 0.8876, 0.4041, 0.6062], ["O", 0.7668, 0.0663, 0.0891], ["O", 0.2029, 0.4338, 0.5564], ["O", 0.7325, 0.2664, 0.0825], ["B", 0.0586, 0.7202, 0.7074], ["O", 0.187, 0.822, 0.3013], ["B", 0.9252, 0.2093, 0.6926], ["O", 0.3523, 0.5061, 0.8212], ["B", 0.7951, 0.1456, 0.5454], ["O", 0.6905, 0.0942, 0.5386], ["B", 0.1076, 0.121, 0.7804], ["O", 0.2157, 0.8196, 0.5027], ["B", 0.8252, 0.0936, 0.9889], ["B", 0.6272, 0.2246, 0.2816], ["O", 0.3898, 0.9773, 0.5634], ["B", 0.7613, 0.7592, 0.0418], ["B", 0.1014, 0.7643, 0.5116], ["B", 0.609, 0.0982, 0.4535], ["B", 0.3595, 0.1607, 0.1588], ["O", 0.2559, 0.3472, 0.2256], ["O", 0.6017, 0.2062, 0.3973], ["B", 0.5933, 0.5169, 0.7709], ["O", 0.4591, 0.7584, 0.6779], ["O", 0.8825, 0.3167, 0.6865], ["B", 0.7658, 0.5749, 0.1432], ["B", 0.2261, 0.3926, 0.4533], ["O", 0.875, 0.6117, 0.1938], ["O", 0.154, 0.512, 0.17], ["O", 0.1097, 0.6761, 0.6067], ["O", 0.5239, 0.4096, 0.5515], ["N", 0.5959, 0.141, 0.9896], ["O", 0.0765, 0.6913, 0.4086], ["O", 0.3637, 0.3069, 0.8173], ["B", 0.4805, 0.1698, 0.9941], ["B", 0.8984, 0.6144, 0.6605], ["B", 0.4443, 0.5855, 0.3878], ["B", 0.2342, 0.0192, 0.7923], ["O", 0.0159, 0.2223, 0.3786], ["Sc", 0.6491, 0.3813, 0.4505], ["O", 0.9345, 0.1305, 0.9922], ["B", 0.4251, 0.9657, 0.455], ["B", 0.9352, 0.2718, 0.4442], ["N", 0.5631, 0.5793, 0.6692], ["O", 0.8075, 0.8477, 0.5202], ["O", 0.432, 0.2195, 0.0887], ["O", 0.9503, 0.1355, 0.2025], ["O", 0.3211, 0.9446, 0.8], ["O", 0.8422, 0.8022, 0.1256], ["O", 0.1089, 0.1754, 0.0802], ["B", 0.254, 0.8518, 0.3933], ["B", 0.7558, 0.7589, 0.5732], ["O", 0.3571, 0.6787, 0.9234], ["O", 0.4798, 0.9408, 0.1126], ["O", 0.9598, 0.3724, 0.5001], ["O", 0.5449, 0.6157, 0.967], ["Sc", 0.0742, 0.5264, 0.5113], ["N", 0.704, 0.5494, 0.4167], ["B", 0.6032, 0.9415, 0.3304], ["O", 0.6833, 0.5535, 0.8412], ["B", 0.3306, 0.1998, 0.8414], ["B", 0.1873, 0.4371, 0.2513], ["B", 0.762, 0.5519, 0.5181], ["O", 0.5339, 0.4187, 0.802], ["B", 0.0917, 0.7542, 0.3064], ["Sc", 0.8504, 0.9673, 0.2264], ["N", 0.5382, 0.0041, 0.4162], ["O", 0.2272, 0.5329, 0.9796], ["B", 0.4698, 0.699, 0.9412], ["O", 0.1584, 0.4503, 0.3658], ["O", 0.353, 0.9097, 0.3764], ["O", 0.712, 0.9733, 0.3089], ["O", 0.1412, 0.1089, 0.2695], ["O", 0.9267, 0.9189, 0.3698], ["O", 0.3425, 0.5757, 0.1389], ["O", 0.7759, 0.4395, 0.5663], ["N", 0.1118, 0.9957, 0.7792], ["B", 0.0841, 0.8894, 0.8335], ["O", 0.1217, 0.7943, 0.7691], ["B", 0.9155, 0.8688, 0.4728], ["B", 0.4178, 0.4092, 0.8135], ["B", 0.558, 0.7062, 0.6544], ["B", 0.1632, 0.0816, 0.1476], ["O", 0.0098, 0.838, 0.5371], ["N", 0.8102, 0.6449, 0.5845], ["N", 0.7461, 0.6417, 0.0275], ["O", 0.5248, 0.5205, 0.3306], ["O", 0.2856, 0.0787, 0.1186], ["B", 0.3064, 0.2792, 0.3084], ["B", 0.6068, 0.8709, 0.9251], ["N", 0.2313, 0.1427, 0.7996], ["B", 0.6729, 0.16, 0.0943], ["O", 0.5568, 0.8472, 0.2778], ["O", 0.9513, 0.5075, 0.6459], ["B", 0.2404, 0.5424, 0.0945], ["O", 0.0442, 0.88, 0.9426], ["O", 0.0971, 0.9784, 0.116], ["O", 0.7061, 0.8423, 0.9777], ["B", 0.7276, 0.3558, 0.1539], ["B", 0.6618, 0.6018, 0.9459], ["O", 0.674, 0.3334, 0.2649], ["O", 0.8268, 0.2239, 0.4606], ["B", 0.5055, 0.5206, 0.5756], ["O", 0.4372, 0.5879, 0.5036], ["O", 0.8705, 0.1228, 0.6323], ["B", 0.9129, 0.7164, 0.1813], ["O", 0.2343, 0.8757, 0.0096], ["O", 0.6672, 0.6041, 0.2147], ["O", 0.4037, 0.1311, 0.9095], ["B", 0.313, 0.5713, 0.9082], ["O", 0.6467, 0.7724, 0.6121], ["B", 0.3834, 0.6612, 0.2072], ["Sc", 0.3744, 0.9507, 0.9812], ["O", 0.0181, 0.7547, 0.2171], ["Sc", 0.3304, 0.8535, 0.6535], ["O", 0.0231, 0.1931, 0.7537], ["B", 0.6383, 0.5669, 0.3175], ["O", 0.7672, 0.0821, 0.8887], ["O", 0.3726, 0.6527, 0.3253], ["B", 0.0374, 0.1526, 0.2863], ["B", 0.4874, 0.8517, 0.1842], ["O", 0.6148, 0.1473, 0.2014], ["O", 0.3652, 0.1874, 0.274], ["O", 0.5954, 0.9726, 0.8684], ["B", 0.6517, 0.0679, 0.9091], ["O", 0.4288, 0.7522, 0.1543], ["B", 0.1261, 0.9098, 0.0264]]}, "structure_after_r2scan": {"lattice_angstrom": [[12.036, -0.555, -0.42], [-0.555, 11.814, 0.636], [-0.42, 0.636, 11.167]], "sites_fractional": [["O", 0.2916, 0.3265, 0.4252], ["O", 0.7502, 0.4792, 0.125], ["B", 0.0093, 0.1573, 0.082], ["O", 0.5016, 0.8358, 0.8938], ["O", 0.9545, 0.6452, 0.7468], ["B", 0.8843, 0.3748, 0.5943], ["O", 0.7732, 0.0916, 0.096], ["O", 0.1988, 0.4219, 0.5644], ["O", 0.7474, 0.2875, 0.1013], ["B", 0.0581, 0.6974, 0.7303], ["O", 0.187, 0.8085, 0.3002], ["B", 0.9358, 0.1831, 0.6951], ["O", 0.3422, 0.5188, 0.8178], ["B", 0.8185, 0.1108, 0.5389], ["O", 0.7147, 0.0547, 0.5328], ["B", 0.1157, 0.1073, 0.779], ["O", 0.2302, 0.8026, 0.5121], ["B", 0.8238, 0.1203, 0.9881], ["B", 0.6339, 0.2202, 0.2948], ["O", 0.4083, 0.9735, 0.5503], ["B", 0.7489, 0.7879, 0.036], ["B", 0.113, 0.7507, 0.5309], ["B", 0.624, 0.071, 0.4558], ["B", 0.3735, 0.2042, 0.1636], ["O", 0.2348, 0.3674, 0.2183], ["O", 0.6074, 0.1884, 0.4151], ["B", 0.5723, 0.5062, 0.7936], ["O", 0.4825, 0.7521, 0.6613], ["O", 0.8796, 0.279, 0.6786], ["B", 0.7396, 0.5937, 0.1483], ["B", 0.219, 0.3981, 0.4548], ["O", 0.8429, 0.6325, 0.2163], ["O", 0.1403, 0.5275, 0.1462], ["O", 0.1176, 0.6617, 0.6363], ["O", 0.5077, 0.392, 0.5737], ["N", 0.6031, 0.1667, 0.9955], ["O", 0.0721, 0.6826, 0.425], ["O", 0.3157, 0.3203, 0.8473], ["B", 0.4933, 0.1944, 0.9989], ["B", 0.9018, 0.5773, 0.6647], ["B", 0.4283, 0.5622, 0.379], ["B", 0.2362, 0.0128, 0.7791], ["O", 0.0373, 0.2315, 0.3772], ["Sc", 0.6056, 0.3708, 0.4537], ["O", 0.9353, 0.1419, 0.9856], ["B", 0.4395, 0.9494, 0.4435], ["B", 0.9499, 0.2588, 0.4353], ["N", 0.5519, 0.5637, 0.6764], ["O", 0.8377, 0.8192, 0.5396], ["O", 0.4595, 0.2456, 0.092], ["O", 0.9706, 0.137, 0.2022], ["O", 0.3226, 0.9485, 0.7795], ["O", 0.8349, 0.8242, 0.1243], ["O", 0.117, 0.1879, 0.0687], ["B", 0.2616, 0.8348, 0.3936], ["B", 0.7709, 0.7271, 0.5815], ["O", 0.3488, 0.7033, 0.8753], ["O", 0.5003, 0.9378, 0.1027], ["O", 0.9588, 0.3592, 0.4904], ["O", 0.5276, 0.6385, 0.9407], ["Sc", 0.0759, 0.5139, 0.5225], ["N", 0.6751, 0.5411, 0.4245], ["B", 0.6078, 0.9138, 0.3329], ["O", 0.6616, 0.5448, 0.8692], ["B", 0.3206, 0.2063, 0.8502], ["B", 0.1741, 0.4529, 0.2409], ["B", 0.7554, 0.5262, 0.5164], ["O", 0.5006, 0.413, 0.8353], ["B", 0.085, 0.7499, 0.3137], ["Sc", 0.8499, 0.9742, 0.2349], ["N", 0.5525, 0.98, 0.4086], ["O", 0.201, 0.5629, 0.9405], ["B", 0.4615, 0.7216, 0.9069], ["O", 0.1549, 0.463, 0.3603], ["O", 0.3623, 0.8889, 0.3692], ["O", 0.7157, 0.9387, 0.3103], ["O", 0.1588, 0.1296, 0.2786], ["O", 0.9384, 0.9248, 0.3822], ["O", 0.3295, 0.5762, 0.1024], ["O", 0.7759, 0.4088, 0.5452], ["N", 0.1149, 0.9839, 0.7726], ["B", 0.088, 0.8777, 0.8463], ["O", 0.105, 0.778, 0.7981], ["B", 0.9372, 0.8577, 0.4877], ["B", 0.3872, 0.4155, 0.8341], ["B", 0.5681, 0.6902, 0.6494], ["B", 0.1789, 0.105, 0.1527], ["O", 0.0365, 0.8282, 0.5483], ["N", 0.8085, 0.6104, 0.5903], ["N", 0.7237, 0.6724, 0.0271], ["O", 0.5008, 0.497, 0.3302], ["O", 0.2958, 0.1233, 0.1299], ["B", 0.2989, 0.3079, 0.307], ["B", 0.6019, 0.9032, 0.9096], ["N", 0.2373, 0.1329, 0.7966], ["B", 0.6877, 0.1769, 0.1054], ["O", 0.5481, 0.8216, 0.2848], ["O", 0.9496, 0.478, 0.6433], ["B", 0.2198, 0.5553, 0.0622], ["O", 0.0654, 0.8779, 0.9648], ["O", 0.1243, 0.993, 0.1275], ["O", 0.7011, 0.8761, 0.9632], ["B", 0.7201, 0.3721, 0.1613], ["B", 0.641, 0.6202, 0.9458], ["O", 0.6604, 0.3368, 0.2703], ["O", 0.853, 0.1865, 0.4429], ["B", 0.4923, 0.5021, 0.5842], ["O", 0.4235, 0.5637, 0.4987], ["O", 0.8908, 0.0906, 0.6378], ["B", 0.8944, 0.7345, 0.1909], ["O", 0.256, 0.9208, 0.0141], ["O", 0.6372, 0.602, 0.2077], ["O", 0.4128, 0.1538, 0.9105], ["B", 0.2972, 0.5922, 0.8789], ["O", 0.6676, 0.7467, 0.6133], ["B", 0.376, 0.6513, 0.1801], ["Sc", 0.3985, 0.968, 0.9592], ["O", 0.0036, 0.7644, 0.2256], ["Sc", 0.3579, 0.845, 0.6575], ["O", 0.037, 0.182, 0.7582], ["B", 0.6126, 0.5575, 0.3169], ["O", 0.7565, 0.1221, 0.8849], ["O", 0.3631, 0.6291, 0.3022], ["B", 0.0577, 0.1619, 0.2907], ["B", 0.4922, 0.8397, 0.1755], ["O", 0.6379, 0.1439, 0.2187], ["O", 0.3784, 0.2468, 0.275], ["O", 0.5815, 0.0132, 0.8653], ["B", 0.6457, 0.105, 0.91], ["O", 0.4277, 0.7483, 0.1292], ["B", 0.1495, 0.9316, 0.0394]]}, "run_times": ["r²SCAN and HSE06 on the channel's crystal in our DFT code (8 atoms): 8 s on 16 vCPUs (Intel Xeon).", "melt, quench and vibrations of the glass with PET-MAD, 6 runs (131 atoms): 1,774 to 3,692 s each on 4 vCPUs (AMD EPYC, Intel Xeon).", "r²SCAN relaxation of the glass in our DFT code, 6 runs (131 atoms): 337 to 833 s each on 16 vCPUs (AMD EPYC, Intel Xeon).", "levels of the glass in our DFT code, once with HSE06 and twice with dielectric-dependent PBE0, 6 runs (131 atoms): 321 to 393 s each on 16 vCPUs (AMD EPYC, Intel Xeon).", "melt and quench of the insulator on the channel with PET-MAD, 10 runs (301 atoms): 750 to 4,580 s each on 16 vCPUs (AMD EPYC, Intel Xeon).", "r²SCAN relaxation of the stack in our DFT code, 10 runs (397 atoms): 184 to 503 s each on 16 vCPUs (AMD EPYC, Intel Xeon)."]}